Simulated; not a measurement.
{"step": "AlH(CH3)2* → Al(CH3)2* + H*", "covered_by": "F*, 24 in the cell, or 17.5 a nm²", "face": "γ-TiAl(110)", "about": "Part of a network of reactions for the thermal atomic layer deposition of TiAl on itself. The slab was cut from the crystal at rev-vdW-DF2's lattice (a = 2.808, c = 4.064 Å), and is 8.4 Å thick, with its lowest 57% of atoms held and Al outermost. Its indices are those of the usual four-atom cell, whose a is √2 times that one. In rev-vdW-DF2 it had the lowest surface energy, by only 1 to 3%, of 8 endings of 5 low-index faces that aren't polar, each in its smallest cell, at chemical potentials midway between those of the film's equilibria with its two neighbouring solids. In rev-vdW-DF2's tests of this slab with Cl, CO and an adatom, a finer k-mesh than the energies' moved an energy of adsorption by up to 0.02 eV (1.3%), a wider cell (where the site was the same) by 0.02 eV (1.4%), and more held layers by 0.09 eV (6.0%), where the percentages are of those energies' mean size. The film is taken to be this form of the crystal, though it may grow in another, or be amorphous. The clean slab has no moment in rev-vdW-DF2, but r²SCAN+rVV10 has a magnetic state that is 5 meV an atom lower, which isn't used.", "method": "Plane-wave PAW DFT in our DFT code. rev-vdW-DF2 made the structures and vibrations, from starts that learned potentials proposed, and r²SCAN+rVV10, optB88-vdW and RPBE are single points on those structures. optB88-vdW is close kin to rev-vdW-DF2, so their agreement shows little. RPBE has no dispersion, so it binds large fragments too weakly, to the slab and to each other. A star marks what is adsorbed. Energies are electronic, with no zero-point energy unless they say so. PET-MAD ran with D3 dispersion. The slab is Al48Ti36, with its lowest 48 atoms held, in a cell of 1.37 nm² by 27.5 Å, with a dipole correction. Its k-mesh is 2×2 shifted for structures and 3×3 for energies, which are extrapolated from a Gaussian smearing of 0.2 eV. Each energy had a search for lower electronic states. rev-vdW-DF2's also tested for a magnet, and the other methods have spin only where it found one. In a bond or a structure the slab's atoms are marked (s) and the layer's (l), and z is from the slab's highest atom under the layer alone. Atoms count as bonded within 1.22 times the sum of their covalent radii plus 0.1 Å, and hollows of different stacking aren't told apart. Wavenumbers are with the slab held still, so by the reduced mass the stretch of a bond to one of its atoms is too low, by up to about half where that atom is much the lighter. The layer is held still too, so the stretch of a heavy atom's bond to one of its light atoms can be several times too low. The layer's copies are spectators, and whatever the equation names is added to them. Every structure has that same count, which stay whole on the slab but are arranged anew, and its energy is taken against the layer alone, as its own search arranged it, which needn't be the lowest way. What is added can squeeze the spectators into the rest of a small cell, which can cost more than on a wide face at this coverage. Only a metal atom that is added, bare or in a complex, may bond to spectators, and not if one of its ligands is their like. Any other bond to one counts as another species, and so as another step. Whether such a layer would form, or last at a process's temperature, isn't tested here. Each reactant and product is at its lowest found, in a cell of its own with the whole layer. But AlH(CH3)2* was sought by landing the free molecule, so a lower form may lie behind a barrier. A path may pass through such a form, and the values still count from the given one.", "the_layer_alone_in_rev-vdW-DF2": {"copies_by_their_bonds": {"F to 2 Al": 16, "F to 1 Al and 2 Ti": 8}, "copies_under_a_slab_atom": 2, "it_rebuilds_the_face": "It moves atoms of the slab by up to about 1.3 Å."}, "search": "The learned potential PET-MAD began 18 scans and 40 guesses with the bonds half made, tried tops in 80 further arrangements of the spectators, and refined the lowest. DFT tried 2 of its lowest paths, and a lower one may exist. Moves between sites, of the spectators too, are taken to be faster than the step.", "known_errors": ["Against 15 barriers of small molecules on Ru, Rh, Ir and NiAl, derived from measurements (three are those of functionals that match molecular beams, one of them RPBE), the mean absolute error was 0.41 eV (46% of the mean size) in rev-vdW-DF2, 0.50 (55%) in r²SCAN+rVV10, 0.35 (39%) in optB88-vdW and 0.16 (18%) in RPBE. On average rev-vdW-DF2 put the 7 from the gas 0.56 eV (77%) too low, the 5 splittings on the surface 0.29 eV (31%) too low and the 3 recombinations 0.28 eV (22%) too high. In rev-vdW-DF2, 29 differences between them of over 0.2 eV (0.87 on average) were 58% off, and 86% had the right sign. So rev-vdW-DF2 missed our pass mark (0.2 eV and 25%, with differences under 50% off and 85% right in sign). RPBE met it. Trends between faces are barely tested. No measured case had a halogen, a precursor or a large ligand, or was on Mo or a silicide.", "In all 26 whole reactions that were checked against tabulated enthalpies (of metal halides, carbonyls and RuO₄), all four methods put the way from the gaseous precursor to the film too far uphill, by a mean 1.6 to 1.9 eV a molecule (47% to 57% of the mean size). Their spread doesn't show this error, and how it's shared among the steps is unknown.", "That check is of clean faces. Among spectators only two values were checked, water's binding among O on Ru and CO's barrier to burning among O on Rh (with 0.44 of a layer, against the measured 0.5), and the mean absolute error was 0.18 eV (20% of the mean size) in rev-vdW-DF2, 0.33 (37%) in r²SCAN+rVV10, 0.18 (21%) in optB88-vdW and 0.27 (30%) in RPBE. These are too few for a pass.", "A lower arrangement may exist. A fragment that is no step's reactant has seldom had such a start.", "Of 161 random states and tops on covered faces, a search twice as long from another seed found one lower by over 0.1 eV for 29 (18%), by 1.12 eV at most, and only a higher one for 25. It found one for 1 of the 2 that had none.", "In 14 random cases with no spin in the narrower cells, VASP's r²SCAN+rVV10 gave the saddles' heights over their two ends within 0.008 eV of this program's on average (1.0% of their mean size), and 0.04 eV at worst."], "outcome": "The top is a saddle that was converged on DFT's forces, with a negative curvature along its mode. DFT relaxations from its two sides gave the structures before and after it. Those could stop at 0.05 eV/Å, so either may be a shelf and no true minimum.", "top_above_the_reactants_eV": {"covered": {"r²SCAN+rVV10": 1.21, "optB88-vdW": 1.12, "RPBE": 1.63}, "clean": {"rev-vdW-DF2": 0.04, "r²SCAN+rVV10": 0.02, "optB88-vdW": 0.04, "RPBE": 0.04}}, "top_above_the_free_molecule_eV": {"covered": {"r²SCAN+rVV10": -0.15, "optB88-vdW": -0.28, "RPBE": 0.91, "signs": "differ, but only by RPBE's"}, "clean": {"rev-vdW-DF2": -1.55, "r²SCAN+rVV10": -1.79, "optB88-vdW": -1.45, "RPBE": -0.81}}, "top_above_the_products_eV": {"covered": {"r²SCAN+rVV10": 2.05, "optB88-vdW": 1.88, "RPBE": 2.52}}, "reaction_energy_eV": {"covered": {"rev-vdW-DF2": -0.83, "r²SCAN+rVV10": -0.84, "optB88-vdW": -0.76, "RPBE": -0.89, "range": "0.13 eV, 16% of their mean size (0.08 eV without RPBE)", "signs": "agree"}}, "rise_of_the_top_from_the_clean_face_eV": {"r²SCAN+rVV10": 1.64, "optB88-vdW": 1.18, "RPBE": 1.72, "signs": "agree"}, "rates": {"about": "By transition-state theory, at kT/h over the highest in free energy of the top and the two sides, with no tunnelling, diffusion or count of equivalent paths. Where two fragments meet, a constant is per site, and is to be multiplied by both coverages. The adsorbate's atoms vibrate harmonically on a rigid slab, with imaginary modes and those under 50 cm⁻¹ raised to that, which understates the entropy of what is loosely bound. They leave out the layer's own vibrations and the entropy of its arrangements.", "°C": [200, 300, 400], "forward": {"rev-vdW-DF2_zero_point_change_to_the_top_eV": -0.05, "rev-vdW-DF2_prefactor_over_the_top_at_300_°C_per_s": "4.7e+12", "log10_rate_constant_per_s": {"rev-vdW-DF2": [1.5, 3.5, 4.9], "r²SCAN+rVV10": [0.3, 2.5, 4.1], "optB88-vdW": [1.3, 3.3, 4.7], "RPBE": [-4.1, 0.9], "range_without_RPBE": [1.2, 1.0, 0.8]}}, "backward": {"rev-vdW-DF2_zero_point_change_to_the_top_eV": -0.03, "rev-vdW-DF2_prefactor_over_the_top_at_300_°C_per_s": "7.5e+12", "log10_rate_constant_per_s": {"rev-vdW-DF2": [-7.4, -3.9, -1.3], "r²SCAN+rVV10": [-8.7, -4.9, -2.2], "optB88-vdW": [-6.8, -3.4, -0.9], "RPBE": [-13.7, -9.0, -5.7], "range": [6.9, 5.6, 4.8], "range_without_RPBE": [1.9, 1.5, 1.3]}}, "from_the_gas": {"about": "Of an ideal gas that is trapped at every collision, and then either leaves or takes this step, on 15 sites a nm². It assumes a free way to where the path begins, which may be a ready hole in the layer, so the real chance may be orders of magnitude lower.", "collisions_per_site_and_s_at_10_Pa": [11000.0, 9600.0, 8900.0], "log10_chance_per_collision_if_the_way_in_is_free": {"rev-vdW-DF2": [-4.6, -4.6, -4.6], "r²SCAN+rVV10": [-4.3, -4.4, -4.4], "optB88-vdW": [-2.9, -3.2, -3.4], "RPBE": [-15.5, -13.6, -12.3], "range": [12.6, 10.4, 8.9], "range_without_RPBE": [1.7, 1.4, 1.2]}}}, "in_rev-vdW-DF2": {"apart": {"AlH(CH3)2*": "H to 1 Al; Al to a spectator's F", "Al(CH3)2*": "no bond to the slab; Al to a spectator's F (×2)", "H*": "H to 1 Al and 2 Ti"}, "along_the_path": {"before": {"eV_against_the_top_on_the_structures_mesh": -0.81, "parting_Al1–H10_Å": 1.75, "bonded": "H to 1 Al; Al to a spectator's F"}, "top": {"eV_against_the_top_on_the_structures_mesh": 0.0, "parting_Al1–H10_Å": 3.58, "bonded": "H to 1 Al; Al to a spectator's F"}, "after": {"eV_against_the_top_on_the_structures_mesh": -0.64, "parting_Al1–H10_Å": 4.62, "bonded": "H to 1 Al; Al to a spectator's F (×2)"}}, "at_the_top": {"bonds_to_the_slab_Å": {"H10–Al(s)": [1.63]}, "own_bonds_Å": {"Al1–C6": 1.94}, "bader_charge_e": 0.27, "bader_charges_e": {"Al1": 2.31, "C2": -0.77, "C6": -0.76}, "work_function_eV": {"the_layer_alone": 4.82, "with_it": 4.23}, "wavenumbers_cm-1": "43i 37 54 90 110 144 155 157 355 393 575 579 613 637 694 731 739 1195 1197 1394 1395 1401 1403 1657 2939 2947 3006 3018 3025 3030", "to_the_nearest_spectators_Å": ["Al1–F(l) 1.76", "H10–F(l) 2.53", "H4–F(l) 2.72"], "structure_Å": "Al1 0.00 0.00 2.70; C2 -1.71 0.04 3.61; H3 -1.59 -0.09 4.69; H4 -2.37 -0.76 3.23; H5 -2.23 0.99 3.43; C6 1.85 -0.15 3.27; H7 2.50 0.50 2.67; H8 1.98 0.11 4.33; H9 2.21 -1.18 3.13; H10 0.58 2.93 0.74; Al(s) 1.03 2.77 -0.82; F(l) -0.12 0.22 0.97; F(l) 2.03 1.12 -0.28; F(l) -2.97 -1.55 0.71"}}, "notes": ["AlH(CH3)2* is bound differently on the clean face (Al to 2 Al and 2 Ti; C to 1 Al; H to 1 Al and 1 Ti), so the two faces' values are of unlike states.", "The two faces' tops are bound in unlike ways, so their difference includes a change of path."], "doubts": ["The barrier to getting through the layer from the gas has no estimate here, and may be what limits this step.", "Some of these results are doubtful; see the notes after them."], "notes_on_the_results": {"doubts": ["AlH(CH3)2*, with the layer, moves an atom of the slab by about 1.81 Å, so it doesn't simply lie on the face as that was cut.", "In rev-vdW-DF2 1 of 6 starts of AlH(CH3)2* didn't stay as they were. The lowest of those moved an atom of the surface by 1.9 Å, 0.13 eV above the given state.", "On PET-MAD 21 of 112 starts of AlH(CH3)2* broke up, so it may split where it reaches the slab, as most of those starts put it in a ready hole in the layer. Its state is only the lowest that stayed whole.", "Al(CH3)2*, with the layer, moves an atom of the slab by about 1.5 Å, so it doesn't simply lie on the face as that was cut.", "H*, with the layer, moves an atom of the slab by about 1.27 Å, so it doesn't simply lie on the face as that was cut.", "The top, with the layer, moves an atom of the slab by about 1.08 Å, so it doesn't simply lie on the face as that was cut."]}, "run_times": ["a search for a fragment's layers with the learned potential PET-MAD (116 atoms): 7,707 s on 16 vCPUs (AMD EPYC).", "anneals by molecular dynamics, and relaxations with a learned potential, and not DFT (108 atoms): 77 s on one shared H100.", "relaxations with a learned potential, and not DFT (108 atoms): 2 s on one shared H100.", "rev-vdW-DF2 relaxation of a slab in our DFT code, 5 runs (108 atoms): 86 to 126 s each on 16 vCPUs (AMD EPYC).", "rev-vdW-DF2 single point on a slab in our DFT code, with a search for lower electronic states, 4 runs (108 to 118 atoms): 22 to 1,574 s each on 16 vCPUs (AMD EPYC, Intel Xeon).", "a search for a fragment's poses with the learned potential PET-MAD (94 atoms): 965 s on 16 vCPUs (AMD EPYC).", "a search for a step's saddles with the learned potential PET-MAD, 2 runs (94 to 118 atoms): 1,310 to 3,058 s each on 16 vCPUs (AMD EPYC, Intel Xeon).", "a search for a fragment's poses among spectators with the learned potential PET-MAD (118 atoms): 2,883 s on 16 vCPUs (AMD EPYC).", "rev-vdW-DF2 search for a saddle and its ends in our DFT code, with the learned potential PET-MAD choosing the steps (118 atoms): 3,166 s on 16 vCPUs (Intel Xeon).", "r²SCAN+rVV10 single point on a slab in our DFT code, with a search for lower electronic states, 2 runs (108 to 118 atoms): 492 to 893 s each on 16 vCPUs (Intel Xeon).", "optB88-vdW single point on a slab in our DFT code, with a search for lower electronic states, 2 runs (108 to 118 atoms): 52 to 226 s each on 16 vCPUs (AMD EPYC, Intel Xeon).", "RPBE single point on a slab in our DFT code, with a search for lower electronic states, 2 runs (108 to 118 atoms): 73 to 81 s each on 16 vCPUs (Intel Xeon).", "rev-vdW-DF2 force constants of an adsorbate by finite differences in our DFT code, 2 runs (118 atoms): 497 to 1,567 s each on 16 vCPUs (AMD EPYC, Intel Xeon)."]}